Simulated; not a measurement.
{"formula": "Rb2Sm2ZrSe6", "space_group": "C2/m", "property": "effective masses", "method": {"name": "r²SCAN+rVV10 without spin–orbit coupling or phonons, as the bare bands' conductivity masses, averaged over each edge's carriers at 300 K", "program": "Our DFT code and BoltzTraP2 26.3.1", "known_error": "We have no test with 4f electrons in the core, and in our tests against HSE06 with spin–orbit coupling, r²SCAN's mean masses were 8% off for the electrons of 12 semiconductors and 13% off for the holes of nine, which were mostly too light."}, "notes": ["A carrier's mass is the harmonic mean over directions.", "The distance to the next band is the least at one k-point, among the states within 0.1 eV of the edge.", "Real 4f levels, which are left out, can lie within the gap, and then take the place of a band edge.", "Coordinates of k are in the reciprocal axes of the conventional cell.", "The remaining notes are on the crystal's structure and ground state.", "Sm is calculated as trivalent, with its 4f electrons held in the core, so their moment and levels are left out. Its PAW file is pslibrary's, regenerated with an added f projector that was set by agreement with VASP.", "Sm's empty 4f level may really lie below the conduction band, and narrow the gap.", "The gap in r²SCAN+rVV10 is typically 20 to 30% too narrow, by our tests."], "structure": {"cell": {"a": 7.153, "b": 12.296, "c": 8.41, "beta": 107.07}, "sites": [["Rb", "4g", 0, 0.1719, 0], ["Sm", "4h", 0, 0.3333, 0.5], ["Zr", "2c", 0, 0, 0.5], ["Se", "4i", 0.2452, 0, 0.3061], ["Se", "8j", 0.225, 0.1561, 0.6953]], "relaxed_in": "r²SCAN+rVV10", "starting_structure": "a calculated one from the Alexandria database"}, "values": {"electron_mass_mₑ": 0.72, "electron_masses_by_direction_mₑ": {"along b": 0.41, "at 6° from the normal to the bc plane": 0.83, "at 6° from c": 1.8}, "electron_density_of_states_mass_mₑ": 1.0, "effective_density_of_conduction_states_at_300_K_per_cm3": 2.5e+19, "conduction_bottom_at": "zone-boundary point k = (0, 1, 0)", "distance_to_the_next_conduction_band_eV": 0.26, "hole_mass_mₑ": 0.7, "hole_masses_by_direction_mₑ": {"along b": 0.45, "along a": 0.51, "normal to the ab plane": 12}, "hole_density_of_states_mass_mₑ": 1.4, "effective_density_of_valence_states_at_300_K_per_cm3": 4.3e+19, "valence_top_at": "Γ", "distance_to_the_next_valence_band_eV": 0.0}, "ground_state": {"method": "r²SCAN+rVV10", "program": "our DFT code", "energy_above_hull_meV_per_atom": 13, "magnetic_order_without_4f_moments": "none"}, "run_times": {"this_property": ["Our DFT code, r²SCAN+rVV10 single point with band energies, 6 runs (11 atoms, 24 k-points): from 6 s (bands at 55 k-points) to 47 s (bands at 320 k-points) on 16 vCPUs, summing to 2.0 min.", "Our DFT code, r²SCAN+rVV10 single point with band energies (11 atoms, 24 k-points, bands at 1 k-point): 5 s on 4 vCPUs (AMD EPYC).", "BoltzTraP2, band interpolation and Boltzmann transport (11 atoms, 6 bands, 634 irreducible k-points): 32 s on 4 vCPUs (Intel Xeon).", "Together these used 35 vCPU-minutes."]}}